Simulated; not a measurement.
{"material": "Ag(111) on BeAl₂O₄(100) (olivine structure)", "family": "metal films on oxides and halides", "design": {"metal": "Ag(111)", "substrate": "BeAl2O4(100)"}, "interface": "Ag(111) on BeAl₂O₄(100) (olivine structure)", "metal_structure": "fcc", "model": "A clean film on a clean face, at 0 K. It is strained to a common cell with at least six of its atoms to a layer, and never to a smaller one or a multiple of that, even where the two lattices match, so it usually meets the face at many different sites. The work of adhesion is the work to part them, or twice the metal's surface energy if that is less. The contact angle follows from it by the Young–Dupré equation.", "method": "r²SCAN+rVV10 with PAW at 450 eV, in the DFT code. The learned potential PET-MAD searched for the face's reconstruction and the film's placing, and DFT relaxed the lowest that it found, with the ceramic's lower half held and the film's outer layers rigid. There is no dipole correction. Each material's crystal and surface energy, and an insulator's band edges, were calculated once beforehand, and aren't among this design's timed runs.", "check_against_measurements": {"summary": "The work of adhesion was compared with published wetting, mostly read at second hand (Harding 1970, Ogino 1973, Li 1992, Gladkikh 2015, and others). Nearly all is of liquid drops, whose works were divided by 0.78, the median ratio of the liquids' measured tensions to the calculated surface energies. On 46 pairs, changes were 0.73 J/m² off, against 0.84 for predicting none, but changes of substrate alone were no better than predicting none, and Fe, Co and Ni on silica came out about 1 J/m² too low. So the least change is supported only for a change of metal. A single contact angle, fitted to all pairs, does better, at 0.60. Pairs that reacted in the laboratory were left out, though some are allowed here, such as Ti on MgO. The angle was not scored, and the height and the barrier are unchecked. Three pairs that were found later, on Y₂O₃ and BaTiO₃, were missed by 0.4 to 0.6 J/m², and leave those figures nearly as they are. Only 16 of the listed crystals were compared, so the rest are unchecked, as are films of Sb, Bi and compounds.", "properties": {"work of adhesion": {"bar": "missed, with an error in a change of 0.73 J/m² where at most 0.45 was allowed, and 73% of signs right where 80% were needed", "least_change_taken_as_resolved": "0.8 J/m²"}}, "failed": {"a work of adhesion's change between two substrates": "an error in a change of 0.68 J/m², against a bar of 0.45 and 0.60 for predicting no change"}}, "work_of_adhesion_J_per_m2": 1.14, "work_to_part_J_per_m2": 1.14, "work_to_part_before_sides_relax_J_per_m2": 1.48, "work_to_part_by_PET_MAD_J_per_m2": 0.75, "given_back_as_sides_relax_J_per_m2": {"film": 0.09, "ceramic": 0.25}, "contact_angle_degrees": 94, "metal_surface_energy_J_per_m2": 1.24, "ceramic_surface_energy_mean_of_both_faces_J_per_m2": 2.44, "first_layer_above_highest_ceramic_atom_angstrom": 2.14, "first_layer_to_nearest_ceramic_atom": {"Ag–Al": {"least_angstrom": 2.49, "mean_angstrom": 2.94, "film_atoms": 13, "film_atoms_near_the_least": 6, "near_means_within_angstrom": 0.35}, "Ag–O": {"least_angstrom": 2.4, "mean_angstrom": 2.82, "film_atoms": 13, "film_atoms_near_the_least": 7, "near_means_within_angstrom": 0.35}, "Ag–Be": {"least_angstrom": 3.04, "mean_angstrom": 3.63, "film_atoms": 13, "film_atoms_near_the_least": 3, "near_means_within_angstrom": 0.35}}, "in_the_top_angstrom_of_a_cell_of_the_bare_face": "4 O, 1 Al and 1 Be", "area_angstrom2": 96.5, "film_principal_strains": [0.0517, -0.0186], "angle_as_laid_between_film_shortest_in_plane_bond_and_face_shortest_repeat_degrees": 17.2, "k_mesh": [3, 3, 1], "electron_barrier_with_HSE06_edges_eV": 5.4, "ceramic_HSE06_gap_on_its_mesh_eV": 8.39, "barrier_range_over_the_middle_atoms_eV": 0.56, "barrier_definition": "The bulk's HSE06 conduction edge, lined up on the electrostatic potential at the slab's middle atoms, less the slab's r²SCAN+rVV10 Fermi level. The range is the span of those atoms' line-ups. That span is between single sites of a thin, relaxed slab, and isn't the mean's error. In 173 test designs the innermost atoms alone moved the mean by at most about 0.25 eV.", "bulk_HSE06_and_r2SCAN_edges_seconds_on_16_CPUs": 66, "crystals": ["BeAl₂O₄ is indexed in Pnma, with a = 9.386 Å, b = 5.464 Å, c = 4.415 Å, as DFT relaxed it. It started from the Crystallography Open Database's entry 9005861, which PET-MAD relaxed first."], "structure_relaxed_by_PET_MAD": {"cell_angstrom": [[-5.464, 8.831, 0.0], [-5.464, -8.831, 0.0], [0.0, 0.0, 28.367]], "elements": ["Al", "Al", "Al", "Al", "O", "O", "O", "O", "O", "O", "O", "O", "Be", "Be", "Be", "Be", "O", "O", "O", "O", "O", "O", "O", "O", "Al", "Al", "Al", "Al", "Al", "Al", "Al", "Al", "O", "O", "O", "O", "O", "O", "O", "O", "Be", "Be", "Be", "Be", "O", "O", "O", "O", "O", "O", "O", "O", "Al", "Al", "Al", "Al", "Al", "Al", "Al", "Al", "O", "O", "O", "O", "O", "O", "O", "O", "Be", "Be", "Be", "Be", "O", "O", "O", "O", "O", "O", "O", "O", "Al", "Al", "Al", "Al", "Al", "Al", "Al", "Al", "O", "O", "O", "O", "O", "O", "O", "O", "Be", "Be", "Be", "Be", "O", "O", "O", "O", "O", "O", "O", "O", "Al", "Al", "Al", "Al", "Ag", "Ag", "Ag", "Ag", "Ag", "Ag", "Ag", "Ag", "Ag", "Ag", "Ag", "Ag", "Ag", "Ag", "Ag", "Ag", "Ag", "Ag", "Ag", "Ag", "Ag", "Ag", "Ag", "Ag", "Ag", "Ag", "Ag", "Ag", "Ag", "Ag", "Ag", "Ag", "Ag", "Ag", "Ag", "Ag", "Ag", "Ag", "Ag", "Ag", "Ag", "Ag", "Ag", "Ag", "Ag", "Ag", "Ag", "Ag", "Ag", "Ag", "Ag", "Ag"], "positions_angstrom": [[-9.564, -0.27, 5.519], [-4.1, 4.145, 5.519], [-4.1, -4.686, 5.519], [-4.1, -0.27, 5.519], [-5.548, -1.085, 5.5], [-5.548, -5.501, 5.5], [-5.548, 3.33, 5.5], [-5.548, 7.746, 5.5], [-8.115, -1.085, 5.5], [-2.651, 3.331, 5.5], [-8.115, 3.331, 5.5], [-2.651, -1.085, 5.5], [-6.831, -0.331, 6.069], [-6.831, -4.747, 6.069], [-6.831, 4.084, 6.069], [-1.367, -0.331, 6.069], [-6.831, -3.246, 6.333], [-1.367, 1.17, 6.333], [-6.831, 1.17, 6.333], [-6.831, 5.585, 6.333], [-4.099, 5.565, 6.449], [-4.099, 1.15, 6.449], [-9.563, 1.15, 6.449], [-4.099, -3.266, 6.449], [-5.534, -2.237, 7.04], [-5.534, -6.652, 7.04], [-5.534, 2.179, 7.04], [-5.534, 6.594, 7.04], [-8.128, -2.237, 7.04], [-2.664, 2.179, 7.04], [-8.128, 2.179, 7.04], [-2.664, -2.237, 7.04], [-6.831, -1.093, 7.7], [-6.831, -5.509, 7.7], [-6.831, 3.322, 7.7], [-1.367, -1.093, 7.7], [-9.563, -1.238, 7.851], [-4.099, 3.178, 7.851], [-4.099, -5.653, 7.851], [-4.099, -1.238, 7.851], [-4.099, 4.717, 8.078], [-4.099, 0.302, 8.078], [-9.563, 0.302, 8.078], [-4.099, -4.114, 8.078], [-5.369, 5.504, 8.639], [-5.369, 1.089, 8.639], [-5.369, -7.742, 8.639], [-5.369, -3.327, 8.639], [-8.293, -3.327, 8.64], [-2.829, 1.089, 8.64], [-8.293, 1.089, 8.64], [-2.829, -3.327, 8.64], [-6.83, -4.392, 9.202], [-1.366, 0.024, 9.202], [-6.83, 0.024, 9.202], [-6.83, 4.439, 9.202], [-9.564, -2.176, 9.654], [-4.1, 2.237, 9.658], [-4.097, -6.595, 9.659], [-4.098, -2.178, 9.656], [-5.556, -1.123, 10.213], [-5.554, -5.54, 10.209], [-5.555, 3.292, 10.21], [-5.552, 7.712, 10.215], [-8.11, -1.122, 10.215], [-2.644, 3.292, 10.208], [-8.107, 3.292, 10.212], [-2.644, -1.124, 10.21], [-6.832, -1.909, 10.818], [-6.832, -6.325, 10.821], [-6.83, 2.506, 10.826], [-1.364, -1.907, 10.822], [-6.826, -3.462, 10.942], [-1.37, 0.955, 10.946], [-6.834, 0.952, 10.948], [-6.827, 5.37, 10.943], [-4.099, 5.555, 11.15], [-4.104, 1.133, 11.159], [-9.565, 1.139, 11.164], [-4.094, -3.278, 11.157], [-5.416, -4.428, 11.787], [-10.887, 0.002, 11.806], [-5.424, -0.011, 11.804], [-5.419, 4.409, 11.797], [-2.78, 4.404, 11.794], [-2.782, -0.01, 11.795], [-8.241, -0.003, 11.802], [-2.772, -4.424, 11.799], [-6.832, -1.078, 12.393], [-6.833, -5.491, 12.377], [-6.83, 3.341, 12.386], [-1.367, -1.068, 12.382], [-9.561, -0.985, 12.568], [-4.104, 3.419, 12.542], [-4.098, -5.404, 12.55], [-4.1, -0.998, 12.553], [-4.089, 6.318, 12.694], [-4.115, 1.902, 12.715], [-9.573, 1.911, 12.732], [-4.085, -2.52, 12.706], [-5.393, 5.592, 13.319], [-5.428, 1.163, 13.325], [-5.424, -7.643, 13.334], [-5.392, -3.261, 13.329], [-8.25, -3.258, 13.305], [-2.805, 1.171, 13.326], [-8.264, 1.178, 13.344], [-2.768, -3.247, 13.321], [-6.827, -2.342, 13.582], [-1.388, 2.111, 13.604], [-6.837, 2.109, 13.611], [-6.814, 6.524, 13.598], [-16.308, 3.048, 15.846], [-14.082, 1.028, 15.746], [-12.07, -1.051, 15.928], [-15.43, 5.752, 15.706], [-17.023, 0.288, 15.752], [-14.962, -1.701, 15.806], [-18.43, 5.038, 15.821], [-17.941, -2.317, 16.096], [-15.91, -4.421, 15.557], [-19.157, 2.356, 15.918], [-13.27, 3.76, 15.763], [-16.601, -7.152, 15.932], [-19.969, -0.36, 15.542], [-16.713, 4.744, 18.143], [-14.604, 2.664, 18.116], [-12.519, 0.642, 18.197], [-15.799, 7.444, 18.097], [-17.522, 2.004, 18.205], [-15.427, -0.032, 18.118], [-13.362, -2.1, 18.199], [-18.411, -0.654, 18.2], [-16.237, -2.766, 18.199], [-14.247, -4.809, 18.136], [-19.295, -3.469, 18.192], [-17.118, -5.439, 18.13], [-20.492, 1.293, 18.185], [-17.18, 6.37, 20.514], [-15.079, 4.332, 20.514], [-12.977, 2.294, 20.514], [-10.876, 0.256, 20.514], [-18.021, 3.653, 20.514], [-15.92, 1.615, 20.514], [-13.818, -0.423, 20.514], [-18.862, 0.936, 20.514], [-16.76, -1.102, 20.514], [-14.659, -3.14, 20.514], [-19.702, -1.782, 20.514], [-17.601, -3.82, 20.514], [-15.499, -5.858, 20.514], [-16.34, 3.2, 22.867], [-14.238, 1.162, 22.867], [-12.137, -0.876, 22.867], [-15.499, 5.917, 22.867], [-17.18, 0.483, 22.867], [-15.079, -1.555, 22.867], [-18.441, 5.238, 22.867], [-18.021, -2.234, 22.867], [-15.92, -4.272, 22.867], [-19.282, 2.521, 22.867], [-13.398, 3.879, 22.867], [-16.76, -6.99, 22.867], [-20.123, -0.197, 22.867]]}, "structure_relaxed_by_DFT": {"cell_angstrom": [[-5.464, 8.831, 0.0], [-5.464, -8.831, 0.0], [0.0, 0.0, 28.367]], "elements": ["Al", "Al", "Al", "Al", "O", "O", "O", "O", "O", "O", "O", "O", "Be", "Be", "Be", "Be", "O", "O", "O", "O", "O", "O", "O", "O", "Al", "Al", "Al", "Al", "Al", "Al", "Al", "Al", "O", "O", "O", "O", "O", "O", "O", "O", "Be", "Be", "Be", "Be", "O", "O", "O", "O", "O", "O", "O", "O", "Al", "Al", "Al", "Al", "Al", "Al", "Al", "Al", "O", "O", "O", "O", "O", "O", "O", "O", "Be", "Be", "Be", "Be", "O", "O", "O", "O", "O", "O", "O", "O", "Al", "Al", "Al", "Al", "Al", "Al", "Al", "Al", "O", "O", "O", "O", "O", "O", "O", "O", "Be", "Be", "Be", "Be", "O", "O", "O", "O", "O", "O", "O", "O", "Al", "Al", "Al", "Al", "Ag", "Ag", "Ag", "Ag", "Ag", "Ag", "Ag", "Ag", "Ag", "Ag", "Ag", "Ag", "Ag", "Ag", "Ag", "Ag", "Ag", "Ag", "Ag", "Ag", "Ag", "Ag", "Ag", "Ag", "Ag", "Ag", "Ag", "Ag", "Ag", "Ag", "Ag", "Ag", "Ag", "Ag", "Ag", "Ag", "Ag", "Ag", "Ag", "Ag", "Ag", "Ag", "Ag", "Ag", "Ag", "Ag", "Ag", "Ag", "Ag", "Ag", "Ag", "Ag"], "positions_angstrom": [[-9.564, -0.27, 5.519], [-4.1, 4.145, 5.519], [-4.1, -4.686, 5.519], [-4.1, -0.27, 5.519], [-5.548, -1.085, 5.5], [-5.548, -5.501, 5.5], [-5.548, 3.33, 5.5], [-5.548, 7.746, 5.5], [-8.115, -1.085, 5.5], [-2.651, 3.331, 5.5], [-8.115, 3.331, 5.5], [-2.651, -1.085, 5.5], [-6.831, -0.331, 6.069], [-6.831, -4.747, 6.069], [-6.831, 4.084, 6.069], [-1.367, -0.331, 6.069], [-6.831, -3.246, 6.333], [-1.367, 1.17, 6.333], [-6.831, 1.17, 6.333], [-6.831, 5.585, 6.333], [-4.099, 5.565, 6.449], [-4.099, 1.15, 6.449], [-9.563, 1.15, 6.449], [-4.099, -3.266, 6.449], [-5.534, -2.237, 7.04], [-5.534, -6.652, 7.04], [-5.534, 2.179, 7.04], [-5.534, 6.594, 7.04], [-8.128, -2.237, 7.04], [-2.664, 2.179, 7.04], [-8.128, 2.179, 7.04], [-2.664, -2.237, 7.04], [-6.831, -1.093, 7.7], [-6.831, -5.509, 7.7], [-6.831, 3.322, 7.7], [-1.367, -1.093, 7.7], [-9.563, -1.238, 7.851], [-4.099, 3.178, 7.851], [-4.099, -5.653, 7.851], [-4.099, -1.238, 7.851], [-4.099, 4.717, 8.078], [-4.099, 0.302, 8.078], [-9.563, 0.302, 8.078], [-4.099, -4.114, 8.078], [-5.369, 5.504, 8.639], [-5.369, 1.089, 8.639], [-5.369, -7.742, 8.639], [-5.369, -3.327, 8.639], [-8.293, -3.327, 8.64], [-2.829, 1.089, 8.64], [-8.293, 1.089, 8.64], [-2.829, -3.327, 8.64], [-6.83, -4.392, 9.202], [-1.366, 0.024, 9.202], [-6.83, 0.024, 9.202], [-6.83, 4.439, 9.202], [-9.564, -2.179, 9.642], [-4.1, 2.234, 9.646], [-4.097, -6.597, 9.647], [-4.097, -2.181, 9.644], [-5.554, -1.125, 10.214], [-5.552, -5.543, 10.212], [-5.554, 3.29, 10.214], [-5.549, 7.71, 10.222], [-8.112, -1.124, 10.219], [-2.645, 3.29, 10.211], [-8.108, 3.29, 10.216], [-2.643, -1.126, 10.216], [-6.832, -1.914, 10.809], [-6.833, -6.329, 10.813], [-6.83, 2.502, 10.816], [-1.364, -1.912, 10.816], [-6.825, -3.464, 10.944], [-1.371, 0.952, 10.951], [-6.834, 0.95, 10.95], [-6.827, 5.367, 10.947], [-4.1, 5.555, 11.154], [-4.104, 1.131, 11.163], [-9.565, 1.137, 11.171], [-4.094, -3.279, 11.162], [-5.415, -4.434, 11.781], [-10.888, -0.005, 11.805], [-5.423, -0.019, 11.795], [-5.419, 4.403, 11.793], [-2.78, 4.4, 11.786], [-2.782, -0.018, 11.792], [-8.241, -0.01, 11.792], [-2.772, -4.429, 11.794], [-6.831, -1.08, 12.385], [-6.832, -5.489, 12.374], [-6.83, 3.339, 12.384], [-1.366, -1.069, 12.387], [-9.559, -0.985, 12.582], [-4.104, 3.414, 12.541], [-4.097, -5.407, 12.552], [-4.1, -1.003, 12.557], [-4.086, 6.313, 12.688], [-4.116, 1.896, 12.704], [-9.573, 1.907, 12.722], [-4.084, -2.524, 12.704], [-5.39, 5.589, 13.32], [-5.428, 1.155, 13.323], [-5.424, -7.645, 13.33], [-5.39, -3.267, 13.333], [-8.249, -3.265, 13.3], [-2.808, 1.17, 13.326], [-8.265, 1.17, 13.346], [-2.766, -3.251, 13.32], [-6.827, -2.346, 13.564], [-1.39, 2.108, 13.585], [-6.836, 2.102, 13.594], [-6.812, 6.517, 13.59], [-16.313, 3.06, 15.779], [-14.107, 1.016, 15.689], [-12.053, -1.037, 15.863], [-15.409, 5.743, 15.645], [-17.029, 0.285, 15.702], [-14.97, -1.694, 15.739], [-18.449, 5.053, 15.779], [-17.971, -2.311, 16.043], [-15.899, -4.406, 15.502], [-19.171, 2.363, 15.866], [-13.276, 3.753, 15.705], [-16.602, -7.137, 15.882], [-20.006, -0.341, 15.398], [-16.71, 4.751, 18.06], [-14.611, 2.664, 18.036], [-12.525, 0.642, 18.11], [-15.792, 7.45, 18.006], [-17.518, 2.004, 18.107], [-15.432, -0.031, 18.044], [-13.365, -2.1, 18.103], [-18.426, -0.642, 18.106], [-16.242, -2.761, 18.107], [-14.256, -4.801, 18.065], [-19.303, -3.476, 18.11], [-17.121, -5.426, 18.044], [-20.493, 1.292, 18.104], [-17.175, 6.369, 20.395], [-15.074, 4.331, 20.395], [-12.972, 2.293, 20.395], [-10.871, 0.255, 20.395], [-18.016, 3.652, 20.395], [-15.914, 1.614, 20.395], [-13.813, -0.424, 20.395], [-18.856, 0.934, 20.395], [-16.755, -1.104, 20.395], [-14.653, -3.142, 20.395], [-19.697, -1.783, 20.395], [-17.596, -3.821, 20.395], [-15.494, -5.859, 20.395], [-16.335, 3.199, 22.748], [-14.233, 1.161, 22.748], [-12.132, -0.877, 22.748], [-15.494, 5.916, 22.748], [-17.175, 0.482, 22.748], [-15.074, -1.556, 22.748], [-18.436, 5.237, 22.748], [-18.016, -2.236, 22.748], [-15.914, -4.274, 22.748], [-19.277, 2.519, 22.748], [-13.392, 3.878, 22.748], [-16.755, -6.991, 22.748], [-20.117, -0.198, 22.748]]}, "notes_on_the_results": {"warnings": ["The ceramic's top, from which the height is taken, is at its highest Al, and 0.25 Å above the bare face's. Of the atoms in its outer 1 Å, 4 of 4 Al have risen by 0.24 to 0.28 Å. The rest have kept their heights within 0.1 Å."]}, "run_times": ["search of a film's placings with PET-MAD (164 atoms): 72 s on 16 vCPUs (AMD EPYC).", "r²SCAN+rVV10 relaxation of a slab, 5 runs (52 to 164 atoms): 84 to 304 s each on 16 vCPUs (AMD EPYC, Intel Xeon).", "r²SCAN+rVV10 levels of a slab (164 atoms): 159 s on 16 vCPUs (AMD EPYC)."]}